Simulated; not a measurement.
{"formula": "BaSrHfZrO6", "space_group": "P2_1", "property": "effective masses", "method": {"name": "r²SCAN without spin–orbit coupling or phonons, as the bare bands' conductivity masses, averaged over each edge's carriers at 300 K", "program": "The DFT code and BoltzTraP2 26.3.1", "known_error": "In our tests against HSE06 with spin–orbit coupling, r²SCAN's mean masses were 8% off for the electrons of 12 semiconductors and 13% off for the holes of nine, which were mostly too light."}, "notes": ["A carrier's mass is the harmonic mean over directions.", "The distance to the next band is the least at one k-point, among the states within 0.1 eV of the edge.", "Coordinates of k are in the reciprocal axes of the conventional cell.", "The remaining notes are on the crystal's structure and ground state.", "The gap in r²SCAN is typically 20 to 30% too narrow, by our tests."], "values": {"electron_mass_mₑ": 0.62, "electron_masses_by_direction_mₑ": {"along b": 0.44, "along a": 0.49, "along c": 1.9}, "electron_density_of_states_mass_mₑ": 0.89, "effective_density_of_conduction_states_at_300_K_per_cm3": 2.1e+19, "conduction_bottom_at": "Γ", "distance_to_the_next_conduction_band_eV": 0.0, "hole_mass_mₑ": 3.0, "hole_masses_by_direction_mₑ": {"at 3° from c": 2.9, "along b": 3.0, "at 3° from the normal to the bc plane": 3.0}, "hole_density_of_states_mass_mₑ": 8.1, "effective_density_of_valence_states_at_300_K_per_cm3": 5.8e+20, "valence_top_at": "zone-boundary point k = (0.5, 0.5, 0)", "distance_to_the_next_valence_band_eV": 0.0}, "structure": {"cell": {"a": 5.881, "b": 5.869, "c": 8.274, "beta": 90.02}, "sites": [["Ba", "2a", 0.2453, 0, 0.0001], ["Sr", "2a", 0.2508, 0.9831, 0.4999], ["Hf", "2a", 0.2495, 0.4947, 0.2545], ["Zr", "2a", 0.2494, 0.4946, 0.7454], ["O", "2a", 0.0105, 0.7582, 0.7702], ["O", "2a", 0.0123, 0.7567, 0.2298], ["O", "2a", 0.186, 0.504, 0.4993], ["O", "2a", 0.293, 0.4949, 0.0012], ["O", "2a", 0.4876, 0.2353, 0.286], ["O", "2a", 0.4898, 0.2335, 0.714]], "relaxed_in": "r²SCAN", "starting_structure": "a calculated one from the Materials Project"}, "ground_state": {"method": "r²SCAN", "program": "dft", "energy_above_hull_meV_per_atom": 12, "magnetic_order": "none"}, "notes_on_the_results": {"notes": ["Two bands meet at the valence top.", "The remaining notes are on the crystal's structure and ground state.", "An estimate puts this formula's other structure higher. It rests on a stored DFT result in the DFT code's r²SCAN+rVV10, shifted by a fit to the scale of the DFT code's r²SCAN. Only the shift depends on a structure that a learned potential relaxed."]}, "run_times": {"this_property": ["r²SCAN single point with band energies, 6 runs (20 atoms, 36 k-points): from 23 s (bands at 63 k-points) to 55 s (bands at 320 k-points) on 16 vCPUs (AMD EPYC), summing to 3.9 min.", "r²SCAN single point with band energies (20 atoms, 36 k-points, bands at 1 k-point): 22 s on 4 vCPUs (AMD EPYC).", "BoltzTraP2, band interpolation and Boltzmann transport (20 atoms, 13 bands, 747 irreducible k-points): 48 s on 4 vCPUs (AMD EPYC).", "Together these used 67 vCPU-minutes."]}}